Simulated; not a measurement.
{"formula": "MnFe3V2(PO4)6", "space_group": "P1", "property": "magnetic ground state among collinear orders", "method": {"name": "r²SCAN+U (U = 1.7 eV on Mn, 2.5 eV on Fe and 1 eV on V)", "program": "dft", "known_error": "On oxides and halides with a U in our tests, it told rightly whether a magnet has a net moment or is an antiferromagnet in 158 of 184, missed measured ordered moments by 0.3 μB on average, and gave an order to 10 of 11 that really have none. Its competing phases and elements may have used any of our builds. Put on one zero, their energies agreed within 0.13 meV per atom in nine of ten, but about one magnetic run in fifty ended in another state."}, "notes": ["The moments are spins alone, and a site's is that within a sphere whose radius is about 0.4 of its atom's shortest bond.", "A label such as Fe1 counts that element's sites, in the structure's order.", "In our tests on oxides, the gap in r²SCAN with a U missed measured ones by 0.5 eV on average, and was about as often too wide as too narrow.", "With a U, an order of the d orbitals can distort a crystal far more than it really does."], "caution": "Some of these results are doubtful; see the notes after them.", "values": {"magnetic_order": "ferrimagnetic", "kind_of_order_is_decided_in_this_method": true, "net_moment_μB_per_formula_unit": 1.0, "magnetisation_T": 0.027, "site_moments_μB": {"Mn": -3.28, "Fe1": 3.97, "Fe2": 3.96, "Fe3": -3.97, "V1": -1.59, "V2": 1.56, "O3": 0.05, "O7": 0.05, "O11": 0.05, "O23": -0.04, "O19": -0.05, "O15": -0.05, "O12": -0.09, "O16": -0.08, "O21": -0.08, "O8": 0.09, "O4": 0.09, "O24": 0.09, "O20": -0.05, "O17": 0.09, "O9": 0.09, "O13": 0.09, "O10": 0.05, "O6": 0.05, "O14": 0.06, "O2": -0.04}, "list_of_orders": [{"order": "the ground state's order (spins opposed in all of the Mn–V2 pairs at 2.94 Å, all of the Fe3–V2 pairs at 2.94 Å, all of the Fe2–V1 pairs at 2.96 Å, all of the Fe1–V1 pairs at 2.97 Å and all of the Fe2–Fe3 pairs at 4.16 Å)", "energy_meV_per_magnetic_atom": -14.4}, {"order": "spins opposed in all of the Mn–V2 pairs at 2.94 Å, all of the Fe3–V2 pairs at 2.94 Å, none of the Fe2–V1 pairs at 2.96 Å, none of the Fe1–V1 pairs at 2.97 Å and all of the Fe2–Fe3 pairs at 4.16 Å", "energy_meV_per_magnetic_atom": -13.5}, {"order": "spins opposed in all of the Mn–V2 pairs at 2.94 Å, all of the Fe3–V2 pairs at 2.94 Å, all of the Fe2–V1 pairs at 2.96 Å, none of the Fe1–V1 pairs at 2.97 Å and none of the Fe2–Fe3 pairs at 4.16 Å", "energy_meV_per_magnetic_atom": -12.6}, {"order": "Fe opposed to Mn and V (spins opposed in none of the Mn–V2 pairs at 2.94 Å, all of the Fe3–V2 pairs at 2.94 Å, all of the Fe2–V1 pairs at 2.96 Å, all of the Fe1–V1 pairs at 2.97 Å and none of the Fe2–Fe3 pairs at 4.16 Å)", "energy_meV_per_magnetic_atom": -6.2}, {"order": "Mn and Fe opposed to V (spins opposed in all of the Mn–V2 pairs at 2.94 Å, all of the Fe3–V2 pairs at 2.94 Å, all of the Fe2–V1 pairs at 2.96 Å, all of the Fe1–V1 pairs at 2.97 Å and none of the Fe2–Fe3 pairs at 4.16 Å)", "energy_meV_per_magnetic_atom": -6.1}, {"order": "Fe and V opposed to Mn (spins opposed in all of the Mn–V2 pairs at 2.94 Å, none of the Fe3–V2 pairs at 2.94 Å, none of the Fe2–V1 pairs at 2.96 Å, none of the Fe1–V1 pairs at 2.97 Å and none of the Fe2–Fe3 pairs at 4.16 Å)", "energy_meV_per_magnetic_atom": -4.9}, {"order": "parallel spins", "energy_meV_per_magnetic_atom": 0}]}, "structure": {"cell": {"a": 8.224, "b": 8.346, "c": 8.454, "alpha": 61.13, "beta": 62.06, "gamma": 62.22}, "sites": [["Mn", "1a", 0, 0, 0], ["Fe", "1a", 0.2168, 0.206, 0.2048], ["Fe", "1a", 0.5085, 0.4968, 0.5016], ["Fe", "1a", 0.7171, 0.7073, 0.7038], ["V", "1a", 0.3616, 0.3531, 0.3539], ["V", "1a", 0.8625, 0.8513, 0.851], ["P", "1a", 0.1122, 0.3993, 0.8061], ["P", "1a", 0.3145, 0.898, 0.5992], ["P", "1a", 0.4053, 0.8077, 0.1022], ["P", "1a", 0.6126, 0.305, 0.9039], ["P", "1a", 0.81, 0.1028, 0.4036], ["P", "1a", 0.9121, 0.6046, 0.3052], ["O", "1a", 0.0401, 0.2402, 0.8499], ["O", "1a", 0.1082, 0.9076, 0.7459], ["O", "1a", 0.1171, 0.4514, 0.2883], ["O", "1a", 0.1863, 0.3574, 0.9596], ["O", "1a", 0.2492, 0.8532, 0.026], ["O", "1a", 0.2647, 0.4168, 0.605], ["O", "1a", 0.3027, 0.1032, 0.4466], ["O", "1a", 0.3628, 0.9603, 0.1757], ["O", "1a", 0.3674, 0.7456, 0.5206], ["O", "1a", 0.4175, 0.6034, 0.2571], ["O", "1a", 0.4579, 0.2876, 0.1033], ["O", "1a", 0.4646, 0.8539, 0.6819], ["O", "1a", 0.5437, 0.347, 0.7466], ["O", "1a", 0.6044, 0.2584, 0.4222], ["O", "1a", 0.6109, 0.7936, 0.9504], ["O", "1a", 0.6867, 0.4603, 0.8627], ["O", "1a", 0.7572, 0.5318, 0.3398], ["O", "1a", 0.7706, 0.1021, 0.9176], ["O", "1a", 0.7981, 0.9468, 0.6065], ["O", "1a", 0.8441, 0.0313, 0.2561], ["O", "1a", 0.8676, 0.6706, 0.4628], ["O", "1a", 0.9268, 0.7648, 0.1035], ["O", "1a", 0.956, 0.6013, 0.7918], ["O", "1a", 0.967, 0.1789, 0.3593]], "relaxed_in": "r²SCAN+U (U = 1.7 eV on Mn, 2.5 eV on Fe and 1 eV on V)", "starting_structure": "a calculated one from the Materials Project"}, "ground_state": {"method": "r²SCAN+U", "program": "dft", "energy_above_hull_meV_per_atom": 54}, "notes_on_the_results": {"notes": ["By their coarse meshes of k-points, the list's energies can be several meV off.", "The crystal's relaxation began in space group R3 with 36 atoms in the primitive cell, and didn't keep that symmetry.", "Spins are opposed in all of the Mn–V2 pairs at 2.93 Å and in all of the Fe3–V2 pairs at 2.93 Å.", "This is the lowest state found from 48 collinear starts. The list's distances and energies, per Mn or Fe or V atom, are from rougher runs with fewer k-points, on the structure relaxed from parallel spins. With the two compared states relaxed and with the full k-points, this state lies 14.9 meV per Mn or Fe or V atom below parallel spins. The list leaves out further states, from −12.5 up.", "The electrons with a U may settle in several states, and this is the lowest that a search found in this cell. The orbitals with a U have less symmetry than the starting structure, and the atoms were free to follow. A run that starts from free atoms' orbitals, with high parallel spins, ends instead in a metal. That lies 20 meV per atom above the lowest state that a search of the orbitals finds, with both on a starting guess that a learned potential had relaxed and DFT hadn't."]}}